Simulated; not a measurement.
{"formula": "Gd3NbO4S3", "space_group": "Pna2_1", "property": "effective masses", "method": {"name": "r²SCAN without spin–orbit coupling or phonons, as the bare bands' conductivity masses, averaged over each edge's carriers at 300 K", "program": "The DFT code and BoltzTraP2 26.3.1"}, "notes": ["A carrier's mass is the harmonic mean over directions.", "The distance to the next band is the least at one k-point, among the states within 0.1 eV of the edge.", "Spin–orbit coupling on its heavy atoms can change the masses markedly.", "The moments are held in their order, which a real crystal may have lost at 300 K. Another order, even of nearly the same energy, can halve or double a heavy mass.", "The remaining notes are on the crystal's structure and ground state.", "The gap in r²SCAN is typically 20 to 30% too narrow, by our tests.", "r²SCAN can choose the wrong magnetic order, or give one to a crystal that really has none."], "caution": "Some of these results are doubtful; see the notes after them.", "structure": {"cell": {"a": 6.651, "b": 14.26, "c": 7.595}, "sites": [["Gd", "4a", 0.2172, 0.1558, 0], ["Gd", "4a", 0.2237, 0.918, 0.2441], ["Gd", "4a", 0.2267, 0.1644, 0.4892], ["Nb", "4a", 0.1802, 0.9279, 0.756], ["O", "4a", 0.1161, 0.8684, 0.9723], ["O", "4a", 0.1225, 0.887, 0.523], ["O", "4a", 0.1344, 0.0721, 0.2536], ["O", "4a", 0.1426, 0.0621, 0.7382], ["S", "4a", 0.0017, 0.2729, 0.7515], ["S", "4a", 0.0253, 0.4938, 0.4692], ["S", "4a", 0.0481, 0.2972, 0.2364]], "relaxed_in": "r²SCAN", "starting_structure": "a measured one from the Crystallography Open Database"}, "values": {"electron_mass_mₑ": 17, "electron_masses_by_direction_mₑ": {"along b": 16, "along c": 17, "along a": 18}, "electron_density_of_states_mass_mₑ": 14, "effective_density_of_conduction_states_at_300_K_per_cm3": 1.3e+21, "conduction_bottom_at": "Γ", "distance_to_the_next_conduction_band_of_its_spin_eV": 0.0, "hole_mass_mₑ": 1.2, "hole_masses_by_direction_mₑ": {"along a": 0.46, "along b": 5.3, "along c": 7.0}, "hole_density_of_states_mass_mₑ": 1.9, "effective_density_of_valence_states_at_300_K_per_cm3": 6.6e+19, "valence_top_at": "Γ", "distance_to_the_next_valence_band_of_its_spin_eV": 0.0}, "ground_state": {"method": "r²SCAN", "program": "dft", "energy_above_hull_meV_per_atom": 0, "magnetic_order": "antiferromagnetic", "kind_of_order_is_decided_in_this_method": false}, "notes_on_the_results": {"notes": ["The remaining notes are on the crystal's structure and ground state.", "The magnetic order is undecided, since the lowest states are too close to rank with confidence."], "on_the_method": {"known_error": "We have no test on magnets or on bands as narrow as its electrons', whose masses depend strongly on the functional, and whose real carriers often hop as small polarons."}}, "run_times": {"this_property": ["r²SCAN single point with band energies, 11 runs (44 atoms, 60 k-points, spin-polarised): from 2.4 min (bands at 28 k-points) to 11 min (bands at 160 k-points) on 16 vCPUs (AMD EPYC), summing to 64 min.", "BoltzTraP2, band interpolation and Boltzmann transport (44 atoms, 30 bands, 649 irreducible k-points): 22 s on 4 vCPUs (AMD EPYC).", "Together these used 17 vCPU-hours."]}}